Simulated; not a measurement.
{"formula": "Cs3Au2O4", "space_group": "C2", "property": "refractive index and optical absorption", "method": {"name": "r²SCAN by independent particles, moved to HSE06's gap, without excitons, local fields, phonons or spin–orbit coupling", "program": "dft", "known_error": "In our tests on 54 crystals with direct gaps over 1.2 eV, it missed the refractive index measured below the gap by 3% on average, while Abbe numbers were about a quarter too high, and absorption near the edge was often only half the measured."}, "notes": ["If p, d or f levels of Au form a band edge, spin–orbit coupling mixes them, which can brighten a weak or forbidden transition, though not one that parity forbids, and can shrink the spread between polarisations.", "If this gap lies between the filled and the empty d levels of Au, excitations within that shell can absorb light far below it.", "The onsets share the error of HSE06's gap. In our one test on a compound with trivalent Cu, Ag or Au, the mixed-valent AgO, HSE06's gap was a few tenths of an eV narrower than the measured one, though it often overstates other metals' gaps between d levels.", "The remaining notes are on the crystal's structure and ground state.", "In our tests on compounds of Rh, Ir, Pd, Pt or Au with oxygen or a halogen, the gap in r²SCAN was typically 30 to 50% narrower than HSE06's, which may itself be too wide."], "caution": "Some of these results are doubtful; see the notes after them.", "structure": {"cell": {"a": 6.698, "b": 10.364, "c": 12.478, "beta": 95.93}, "sites": [["Cs", "2a", 0, 0, 0], ["Cs", "2b", 0, 0.3936, 0.5], ["Cs", "4c", 0.0531, 0.0336, 0.6697], ["Cs", "4c", 0.0666, 0.3434, 0.8223], ["Au", "2a", 0, 0.6296, 0], ["Au", "2b", 0, 0.75, 0.5], ["Au", "4c", 0.0618, 0.6826, 0.737], ["O", "4c", 0.121, 0.6254, 0.1547], ["O", "4c", 0.1667, 0.7537, 0.3735], ["O", "4c", 0.2048, 0.1133, 0.1754], ["O", "4c", 0.2278, 0.7461, 0.6191]], "relaxed_in": "r²SCAN", "starting_structure": "a guess, made by putting other elements into another crystal's structure, and relaxing or resizing it with learned potentials"}, "values": {"refractive_index_at_long_wavelengths": 1.96, "electronic_permittivity": 3.84, "refractive_index_at_589_nm": 2.03, "refractive_index_at_589_nm_by_polarisation": {"along b": 1.85, "nearly perpendicular to the bc plane": 2.03, "at 3° from c": 2.19}, "birefringence_at_long_wavelengths": 0.278, "birefringence_at_589_nm": 0.343, "abbe_number": 16, "onset_of_direct_absorption_at_1_per_μm_eV": 2.96, "onset_above_band_gap_eV": 0.07, "onset_of_direct_absorption_at_10_per_μm_eV": 4.21, "direct_absorption_at_589_nm_per_μm": 0, "efficiency_of_an_ideal_solar_cell_0.5_μm_thick_by_direct_absorption_percent": 4.0}, "ground_state": {"method": "r²SCAN", "program": "dft", "energy_above_hull_meV_per_atom": 0, "magnetic_order": "none"}, "notes_on_the_results": {"notes": ["Every transition is moved up by 1.19 eV, which makes the least direct gap 2.96 eV, as in HSE06. The band gap in HSE06 is 2.89 eV, and without phonons nothing is absorbed between the two.", "The transition across r²SCAN's least direct gap, at Γ, is weak: its Kane energy 2|p|²/m is 0.02 eV, as a mean over polarisations. The first transition at that point whose mean Kane energy is 1 eV or more lies 2.99 eV higher.", "Some polarisation reaches 1 per μm at 2.96 eV, but from 3.20 to 3.36 eV none does, and only at 3.43 eV do they all. The first polarisation lies nearly perpendicular to the ab plane and the last along b, 90° apart. In between, the strongest absorption falls back to 0.35 per μm, at 3.24 eV.", "Up to 10 eV, the mean ε₂, smoothed by 0.1 eV, has peaks of 0.70 at 3.8 eV, 2.3 at 5.0 eV, 5.9 at 5.8 eV and 3.4 at 8.0 eV.", "Sunlight (AM1.5G) offers 2.5 mA/cm² above the band gap of 2.89 eV, of which a film 500 nm thick on a mirror, with no reflection at its front, absorbs 1.7 by direct transitions. With only the radiative loss of a perfect absorber with that gap, a film's efficiency would be 4.0%.", "Spin–orbit coupling, which is left out, narrows the least direct gap by 0.06 eV, and may move the onsets by as much.", "A weaker band lies below the main absorption, and the onset at 1 per μm may be either's.", "In hindsight, the test on AgO probably shows no error of HSE06's."]}, "run_times": {"this_property": ["HSE06 single point with band energies (18 atoms, 30 k-points, bands at 6 k-points): 29 s on 16 vCPUs (AMD EPYC).", "r²SCAN single point with independent-particle optics (18 atoms, 42 k-points, 169 bands, k·p interpolation between the k-points): 2.9 min on 4 vCPUs (Intel Xeon).", "r²SCAN single point with independent-particle optics (18 atoms, 42 k-points, 1 k-point for the optics, 31 empty bands): 92 s on 4 vCPUs (Intel Xeon).", "Together these used 25 vCPU-minutes."]}}